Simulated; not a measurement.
{"formula": "Ni5(PO4)4", "space_group": "P-1", "property": "band gap", "method": {"name": "HSE06, without phonons or spin–orbit coupling", "program": "dft", "known_error": "In our tests on 44 magnetic insulators of 3d metals, HSE06 missed the measured gap, mostly an edge of absorption, by 0.7 eV on average, and was usually too wide."}, "notes": ["Whether the gap is direct is judged in the zone of the magnetic cell, which is twice as large as the crystal's primitive cell and folds its bands.", "HSE06 can hold up moments and open a false gap in a compound that is really a metal, as many with one d electron or a mixed valence are.", "The remaining notes are on the crystal's structure and ground state.", "r²SCAN+U can choose the wrong magnetic order, or give one to a crystal that really has none."], "values": {"band_gap_eV": 1.28, "gap_type": "direct", "least_direct_gap_eV": 1.28, "sizes_of_the_largest_moments_within_atomic_spheres_μB": {"Ni": 1.73, "O": 0.14}}, "structure": {"cell": {"a": 4.949, "b": 7.874, "c": 8.023, "alpha": 110.94, "beta": 91.7, "gamma": 100.18}, "sites": [["Ni", "1a", 0, 0, 0], ["Ni", "2i", 0.1018, 0.2401, 0.7641], ["Ni", "2i", 0.3506, 0.5883, 0.3191], ["P", "2i", 0.1512, 0.2073, 0.4283], ["P", "2i", 0.3765, 0.7009, 0.9712], ["O", "2i", 0.0825, 0.0268, 0.2666], ["O", "2i", 0.088, 0.7552, 0.4477], ["O", "2i", 0.2177, 0.6704, 0.1267], ["O", "2i", 0.253, 0.8285, 0.9044], ["O", "2i", 0.2646, 0.37, 0.3798], ["O", "2i", 0.3107, 0.2192, 0.9625], ["O", "2i", 0.353, 0.1836, 0.5722], ["O", "2i", 0.3486, 0.5064, 0.8234]], "relaxed_in": "r²SCAN+U (U = 2.4 eV on Ni)", "starting_structure": "a calculated one from the Materials Project"}, "ground_state": {"method": "r²SCAN+U", "program": "dft", "energy_above_hull_meV_per_atom": 76, "band_gap_eV": 0.38, "magnetic_order": "antiferromagnetic"}, "run_times": {"this_property": ["HSE06 single point with band energies (50 atoms, 18 k-points, bands at 7 k-points, spin-polarised): 1.9 min on 32 vCPUs (AMD EPYC)."]}}